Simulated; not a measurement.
{"what": "The passage of one Re atom through graphene with a divacancy whose 4 rim atoms each carry one H.", "series": ["Metals through graphene with a divacancy whose 4 rim atoms each carry one H (the metal changes)", "Re through openings in graphene (the opening changes)"], "method": "Plane-wave PAW DFT in our DFT code, with a smooth cutoff about 510 eV, Gaussian smearing of 0.05 eV, a dipole correction and a search for lower electronic states at each minimum and top. Structures, and every value that names no other method, are from r²SCAN+rVV10 on a shifted 2×2 k-mesh, at its own lattice constant. The values of HSE06+rVV10, rev-vdW-DF2, RPBE are single points at those structures, and not their own minima or saddles. HSE06's rVV10 has our DFT code's own fitted damping. RPBE has no dispersion. Each value under energies includes the change that r²SCAN+rVV10 gave on a shifted 4×4 k-mesh. The periodic cell is neutral, with one guest, and the sheet free-standing, with no substrate, metal film or field. Energies are static, with no zero-point or thermal terms, and with collinear spin and no spin–orbit coupling.", "search": "The learned potential PET-MAD-S 1.6 proposed the structures: it dropped the atom on up to ten spots of each face (or of one, where they're alike) and put it at 16 random places in the sheet, all within 2.5 Å of the defect's middle, and relaxed 7 ways through, of which 1 had its minima relaxed in DFT. The minima and tops given here were then relaxed in r²SCAN+rVV10, with every atom free and the cell fixed, the tops by a climbing elastic band. The atom was also dropped into the widest channel in r²SCAN+rVV10 itself. The path is the lowest over all those hops, which may be joined through copies by symmetry. Hops that looked far lower than the highest weren't climbed. No path was tried on which the atom stays behind in place of one of the sheet's, so a lower route may exist.", "lab_check": "The barriers are unchecked, as we found no measured one for a metal's passage through a known opening. Against related measurements, mostly on supported sheets or bulk crystals, r²SCAN+rVV10 missed two of our marks. Taking a top under the free atom's energy plus 0.3 eV as passable, it gave 4 of 5 reported outcomes (3 of them inferred with DFT's help), but not the only one that was blocked, Au at bilayer silica. For K on graphene it gave a binding 46% (0.46 eV) stronger, and a height just over 7% lower, than those on graphite, against marks of 25% and 7%. It met our marks on 6 bond lengths in graphene's holes (1.2% off on average; 4 are EXAFS fits of N-doped carbon powders) and on adatoms' sites and magnetism (5 of 6 right, but not Co's site).", "known_errors": "The search can miss a lower path or minimum. A second one, with other random starts and twice the effort, moved 5 of 58 random cases' barriers by over 0.1 eV: one down by 0.4 eV (53%), and four up by 8 to 14%. Another learned potential led DFT to a barrier over 0.1 eV lower in 2 of 27 (by 4 to 5%), and to such a deeper minimum in 1 of 28 (by 7% of its binding). Cells about twice as large moved 10 barriers by 0.05 eV on average (1.5% of their mean, but 45% of the smallest), and their binding energies by up to 7%, though the cases that depend most on the k-mesh weren't among them. In 4 cases VASP, on the same structures, differed by up to 0.02 eV in the barrier (at most 8%) and up to 0.13 eV in the binding energy (29% of that one).", "definitions": "A minimum counts if the guest has pulled none of the sheet's atoms from its place and lies within 3.3 Å of the defect's axis, or else only where no other was found. A landing is the lowest such one that an atom dropped from that side relaxed into, which can lie within the sheet, or at which the proposed paths stopped at over 0.5 Å from the middle on that side, if the way from there has the same top. A barrier is the path's top over that landing, so it leaves out the energy to get away again afterwards. The binding energy is the free atom's and the empty sheet's, less that of the deepest minimum that counts, which needn't lie on the path. A height is over the sheet's middle plane, as that lies about the atom. The solid metal is hcp Re.", "empty_sheet": {"cell": "C70H4", "unstrained_lattice_constant_A": 2.455, "faces_are_alike": true, "widest_straight_channel_radius_to_the_nuclei_A": 1.35, "buckling_A": 1.16, "cell_moment_muB": {"r²SCAN+rVV10": 0.0, "HSE06+rVV10": 0.0, "rev-vdW-DF2": 0.0, "RPBE": 0.0}, "work_function_of_the_upper_face_eV": 4.27, "about": "This is the lowest form that was found from starts near the plain cut. One whose atoms have hopped to other sites could be lower.", "largest_move_as_the_opening_relaxed_A": 1.48}, "free_atom_moment_muB": {"r²SCAN+rVV10": 5.0, "HSE06+rVV10": 5.0, "rev-vdW-DF2": 5.0, "RPBE": 5.0}, "outcome": "A trap lies on the path, out of which the atom has to climb about 3.7 eV in r²SCAN+rVV10, more than the barrier from above. The highest hop stays outside the sheet, on one face, so the crossing itself is easier than the barrier. In r²SCAN+rVV10 the cell's moment is 3 μB at the upper landing and 5 at the top, so the barrier assumes that the spin changes freely on the way. In r²SCAN+rVV10 the opening holds the atom 2.7 eV more tightly than the perfect sheet does, so getting away costs more than passing.", "energies": {"barrier_from_above_eV": {"r²SCAN+rVV10": 0.36, "HSE06+rVV10": 0.35, "rev-vdW-DF2": 0.65, "RPBE": 0.52}, "binding_energy_eV": {"r²SCAN+rVV10": 2.85, "HSE06+rVV10": 2.49, "rev-vdW-DF2": 3.06, "RPBE": 2.08}, "top_over_the_free_atom_eV": {"r²SCAN+rVV10": -0.54, "HSE06+rVV10": -0.31, "rev-vdW-DF2": -0.31, "RPBE": 0.44}, "top_over_the_deepest_minimum_eV": {"r²SCAN+rVV10": 2.31, "HSE06+rVV10": 2.17, "rev-vdW-DF2": 2.75, "RPBE": 2.52}, "deepest_minimum_over_the_solid_metal_eV": {"r²SCAN+rVV10": 5.11}, "top_over_the_solid_metal_eV": {"r²SCAN+rVV10": 7.41}, "deepest_minimum_over_an_adatom_on_the_perfect_sheet_eV": {"r²SCAN+rVV10": -2.69, "HSE06+rVV10": -2.48, "rev-vdW-DF2": -3.01, "RPBE": -2.63}, "top_over_an_adatom_on_the_perfect_sheet_eV": {"r²SCAN+rVV10": -0.38, "HSE06+rVV10": -0.3, "rev-vdW-DF2": -0.26, "RPBE": -0.11}}, "agreement": {"barrier_from_above": "The 4 functionals span 0.30 eV (83% of r²SCAN+rVV10's value), and agree on the sign.", "binding_energy": "The 4 functionals span 0.98 eV (34% of r²SCAN+rVV10's value), and agree on the sign.", "top_over_the_free_atom": "The 4 functionals span 0.98 eV (181% of r²SCAN+rVV10's value), and differ in sign."}, "landing_from_above": {"height_A": 1.59, "nearest_neighbours_A": {"C": [2.15, 2.15, 2.17, 2.17]}, "guest_hirshfeld_moment_muB": 2.77, "guest_bader_charge_e": 0.53, "largest_move_of_a_sheet_atom_A": 0.27, "cell_moment_muB": {"r²SCAN+rVV10": 3.0, "HSE06+rVV10": 3.0, "rev-vdW-DF2": 1.0, "RPBE": 1.0}, "work_function_of_the_upper_face_eV": 4.26}, "deepest_minimum": {"height_A": -0.65, "nearest_neighbours_A": {"H": [1.79, 1.79], "C": [2.09, 2.09, 2.13, 2.13, 2.39, 2.39]}, "guest_hirshfeld_moment_muB": 1.0, "guest_bader_charge_e": 1.07, "largest_move_of_a_sheet_atom_A": 0.87, "cell_moment_muB": {"r²SCAN+rVV10": 1.0, "HSE06+rVV10": 1.0, "rev-vdW-DF2": 1.0, "RPBE": 1.0}, "work_function_of_the_upper_face_eV": 4.01}, "top_of_the_path": {"height_A": 1.71, "nearest_neighbours_A": {"C": [2.08, 2.38]}, "guest_hirshfeld_moment_muB": 4.07, "guest_bader_charge_e": 0.58, "largest_move_of_a_sheet_atom_A": 1.2, "cell_moment_muB": {"r²SCAN+rVV10": 5.0, "HSE06+rVV10": 5.0, "rev-vdW-DF2": 4.98, "RPBE": 5.0}, "work_function_of_the_upper_face_eV": 4.18, "energy_of_bending_the_sheet_alone_eV": 1.0}, "lower_minimum_with_an_atom_of_the_sheet_out_of_its_place": {"under_the_deepest_that_counts_eV": 1.38, "height_A": 0.75, "from_the_axis_A": 0.28, "nearest_neighbours_A": {"H": [1.65, 1.65], "C": [2.09, 2.09, 2.12, 2.12]}, "sheet_bonds_opened": ["C–H from 1.08 to 2.45 Å", "C–H from 1.08 to 2.45 Å"]}, "path": {"about": "From above to below, in r²SCAN+rVV10, without the finer mesh. Energies count from the landing from above, and the images' include the smearing's entropy.", "steps": [{"minimum_eV": 0.0, "height_A": 1.59, "nearest_neighbours_A": {"C": [2.15, 2.15, 2.17, 2.17]}}, {"hop": "climbed", "top_eV": 0.35, "images_height_A": [1.59, 1.76, 1.76, 1.71, 1.43], "images_eV": [0.0, 0.13, 0.21, 0.35, 0.19], "images_cell_moment_muB": [3.0, 5.0, 5.0, 5.0, 1.0]}, {"minimum_eV": 0.19, "height_A": 1.43, "nearest_neighbours_A": {"C": [2.05, 2.08, 2.15, 2.23, 2.38]}}, {"hop": "a copy of another by symmetry", "top_eV": 0.31, "images_height_A": [1.43, 1.36, 0.72, 0.8, 0.66, 0.68], "images_eV": [0.19, 0.31, -1.58, -2.13, -2.0, -2.03], "images_cell_moment_muB": [1.0, 3.0, 1.0, 3.0, 1.0, 1.0], "its_dips_relaxed": [{"minimum_eV": -2.43, "height_A": 0.79, "nearest_neighbours_A": {"H": [1.67], "C": [2.02, 2.08, 2.18, 2.2, 2.45]}}]}, {"minimum_eV": -2.03, "height_A": 0.68, "nearest_neighbours_A": {"H": [1.58, 1.64], "C": [2.12, 2.12, 2.13, 2.13, 2.41, 2.41]}}, {"hop": "not climbed, as it looked far lower than the highest"}, {"minimum_eV": -2.43, "height_A": 0.79, "nearest_neighbours_A": {"H": [1.67], "C": [2.02, 2.08, 2.18, 2.2, 2.44]}}, {"hop": "not climbed, as it looked far lower than the highest"}, {"minimum_eV": -3.32, "height_A": 0.75, "nearest_neighbours_A": {"H": [1.65, 1.65], "C": [2.09, 2.09, 2.12, 2.12]}}, {"hop": "climbed", "top_eV": -1.16, "images_height_A": [0.75, 0.88, 0.16, -0.6, -0.78, -0.85, -0.84, -0.82, -0.75], "images_eV": [-3.32, -2.84, -1.16, -1.9, -2.2, -3.05, -3.26, -3.05, -3.32], "images_cell_moment_muB": [1.0, 1.0, 1.0, 1.0, 1.0, 1.0, 1.0, 1.0, 1.0], "its_dips_relaxed": [{"minimum_eV": -3.32, "height_A": -0.75, "nearest_neighbours_A": {"H": [1.65, 1.65], "C": [2.09, 2.09, 2.12, 2.12]}}]}, {"minimum_eV": -3.32, "height_A": -0.75, "nearest_neighbours_A": {"H": [1.65, 1.65], "C": [2.09, 2.09, 2.12, 2.12]}}, {"hop": "not climbed, as it looked far lower than the highest"}, {"minimum_eV": -2.43, "height_A": -0.79, "nearest_neighbours_A": {"H": [1.67], "C": [2.02, 2.08, 2.18, 2.2, 2.44]}}, {"hop": "not climbed, as it looked far lower than the highest"}, {"minimum_eV": -2.03, "height_A": -0.68, "nearest_neighbours_A": {"H": [1.58, 1.64], "C": [2.12, 2.12, 2.13, 2.13, 2.41, 2.41]}}, {"hop": "climbed", "top_eV": 0.31, "images_height_A": [-0.68, -0.66, -0.8, -0.72, -1.36, -1.43], "images_eV": [-2.03, -2.0, -2.13, -1.58, 0.31, 0.19], "images_cell_moment_muB": [1.0, 1.0, 3.0, 1.0, 3.0, 1.0], "its_dips_relaxed": [{"minimum_eV": -2.43, "height_A": -0.79, "nearest_neighbours_A": {"H": [1.67], "C": [2.02, 2.08, 2.18, 2.2, 2.45]}}]}, {"minimum_eV": 0.19, "height_A": -1.43, "nearest_neighbours_A": {"C": [2.05, 2.08, 2.15, 2.23, 2.38]}}, {"hop": "a copy of another by symmetry", "top_eV": 0.35, "images_height_A": [-1.43, -1.71, -1.76, -1.76, -1.59], "images_eV": [0.19, 0.35, 0.21, 0.13, 0.0], "images_cell_moment_muB": [1.0, 5.0, 5.0, 5.0, 3.0]}, {"minimum_eV": 0.0, "height_A": -1.59, "nearest_neighbours_A": {"C": [2.15, 2.15, 2.17, 2.17]}}], "crosses_this_far_from_the_axis_A": 0.2}, "structures": {"about": "Cartesian positions in Å, from r²SCAN+rVV10, of the guest and of 24 of the sheet's atoms about its way.", "cell": [[14.728, 0.0, 0.0], [-7.364, 12.755, 0.0], [0.0, 0.0, 14.0]], "empty": ["C -1.83 2.49 0.25", "C -0.61 1.87 0.58", "C -1.84 3.91 0.16", "C 0.61 -1.87 -0.58", "C 1.83 -2.49 -0.25", "C 1.92 0.40 0.58", "C 3.07 -0.34 0.25", "C 0.61 2.52 0.52", "C 1.87 1.79 0.52", "C 0.62 3.92 0.30", "C 3.05 -1.76 0.00", "C -4.30 -0.36 -0.16", "C -4.30 -1.78 -0.20", "C -3.08 -2.50 -0.30", "C -3.07 0.34 -0.25", "C -1.92 -0.40 -0.58", "C -3.05 1.76 0.00", "C -0.62 -3.92 -0.30", "C -1.87 -1.79 -0.52", "C -0.61 -2.52 -0.52", "H -1.04 0.14 -0.86", "H -0.64 0.83 0.86", "H 1.04 -0.14 0.86", "H 0.64 -0.83 -0.86"], "landing_from_above": ["Re -0.80 -1.39 1.28", "C -1.82 2.50 0.34", "C -0.60 1.90 0.65", "C -1.84 3.91 0.20", "C 0.56 -1.77 -0.33", "C 1.82 -2.48 -0.06", "C 1.95 0.43 0.66", "C 3.07 -0.33 0.34", "C 0.63 2.54 0.54", "C 1.89 1.82 0.54", "C 0.62 3.93 0.28", "C 3.03 -1.76 0.16", "C -4.28 -0.36 -0.11", "C -4.31 -1.79 -0.26", "C -3.12 -2.53 -0.42", "C -3.06 0.34 -0.06", "C -1.82 -0.40 -0.34", "C -3.04 1.74 0.16", "C -0.63 -3.96 -0.42", "C -1.89 -1.82 -0.54", "C -0.64 -2.55 -0.54", "H -1.09 0.18 -0.91", "H -0.61 0.88 1.00", "H 1.07 -0.09 1.00", "H 0.70 -0.86 -0.91"], "deepest_minimum": ["Re 0.21 0.36 -0.43", "C -1.88 2.52 0.32", "C -0.68 1.83 0.76", "C -1.86 3.91 0.18", "C 0.58 -1.74 -0.41", "C 1.81 -2.44 -0.14", "C 1.93 0.33 0.75", "C 3.12 -0.37 0.31", "C 0.60 2.49 0.57", "C 1.86 1.77 0.57", "C 0.60 3.90 0.24", "C 3.07 -1.76 0.05", "C -4.26 -0.36 -0.12", "C -4.29 -1.77 -0.18", "C -3.07 -2.49 -0.25", "C -3.02 0.35 -0.13", "C -1.80 -0.36 -0.41", "C -3.05 1.78 0.06", "C -0.62 -3.91 -0.26", "C -1.86 -1.80 -0.39", "C -0.63 -2.51 -0.39", "H -1.19 0.03 -1.50", "H -0.83 1.18 1.63", "H 1.44 -0.13 1.63", "H 0.61 -1.02 -1.50"], "top_of_the_path": ["Re -1.32 -0.31 1.26", "C -1.81 2.49 0.01", "C -0.56 1.84 0.19", "C -1.84 3.90 0.15", "C 0.60 -1.87 -0.53", "C 1.82 -2.48 -0.18", "C 1.93 0.42 0.53", "C 3.07 -0.33 0.23", "C 0.64 2.53 0.41", "C 1.88 1.80 0.45", "C 0.63 3.93 0.38", "C 3.04 -1.76 0.03", "C -4.31 -0.37 -0.25", "C -4.33 -1.79 -0.24", "C -3.11 -2.52 -0.29", "C -3.09 0.34 -0.36", "C -1.89 -0.41 -0.74", "C -3.05 1.77 -0.19", "C -0.62 -3.93 -0.19", "C -1.89 -1.83 -0.47", "C -0.62 -2.53 -0.44", "H -1.26 -0.01 -1.54", "H -0.39 0.90 -0.30", "H 1.04 -0.10 0.86", "H 0.63 -0.86 -0.89"]}, "run_times": ["relaxation with r²SCAN+rVV10 in our DFT code (2 atoms): 4 s on 8 vCPUs (AMD EPYC).", "starting structures, relaxed by the learned potential PET-MAD-S 1.6 (74 atoms): 76 s on 4 vCPUs (AMD EPYC).", "r²SCAN+rVV10 relaxations in our DFT code, with searches for lower electronic states, 28 runs (74 to 75 atoms): 94 to 1,660 s each on 16 vCPUs (AMD EPYC, AMD EPYC 9755, Intel Xeon).", "a search for resting places and paths, by the learned potential PET-MAD-S 1.6 (75 atoms): 2,284 s on 8 vCPUs (Intel Xeon).", "r²SCAN+rVV10 climbing elastic band in our DFT code, with a search for lower electronic states at its top, 3 runs (75 atoms): 1,539 to 2,931 s each on 16 vCPUs (AMD EPYC, Intel Xeon).", "single points in our DFT code, with searches for lower electronic states, by r²SCAN+rVV10, rev-vdW-DF2, RPBE, 5 runs (1 to 75 atoms): 37 to 2,507 s each on 16 vCPUs (AMD EPYC, Intel Xeon).", "HSE06+rVV10 single point in our DFT code, started from r²SCAN+rVV10's, with searches for lower electronic states, 3 runs (75 atoms): 27 to 41 s each on one H100.", "single points in our DFT code, with searches for lower electronic states, by r²SCAN+rVV10 (74 atoms): 164 s on 16 vCPUs (Intel Xeon).", "HSE06+rVV10 single point in our DFT code, started from r²SCAN+rVV10's, with searches for lower electronic states, 2 runs (1 to 74 atoms): 15 to 33 s each on one H200.", "r²SCAN+rVV10 relaxation of the solid metal in our DFT code (2 atoms): 11 s on 8 vCPUs (AMD EPYC)."]}